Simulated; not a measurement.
{"formula": "FrB3H8", "space_group": "Cmcm", "property": "spin–orbit splittings at the band edges", "method": {"name": "r²SCAN with spin–orbit coupling", "program": "dft", "known_error": "In our tests on 11 semiconductors with no atom heavier than tellurium, r²SCAN's split-off energies were typically 5% under the measured ones (in Carrier and Wei, arXiv:cond-mat/0403409), while its gaps are usually too narrow, and its spin splittings have had only one test against measurement (Sakano et al., arXiv:1205.3005)."}, "notes": ["The bands, and so the gap, were made self-consistent with spin–orbit coupling, with no atom moved.", "The crystal has an inversion, which with time reversal keeps every level twofold, so no band's spins are split.", "Coordinates of k are in the reciprocal axes of the conventional cell.", "The remaining notes are on the crystal's structure and ground state.", "The crystal's relaxation began in space group Ama2 with 24 atoms in the primitive cell, and ended within 0.03 Å of the higher symmetry of space group Cmcm.", "Nearly all the compounds of Fr from which the hull is built are copies of like elements' compounds, so a missing competing phase is likelier than usual.", "The gap in r²SCAN+rVV10 is typically 20 to 30% too narrow, by our tests."], "caution": "The crystal's structure or ground state is in some doubt; see the notes after the results.", "structure": {"cell": {"a": 7.358, "b": 8.616, "c": 8.832}, "sites": [["Fr", "4c", 0, 0.1745, 0.25], ["B", "4c", 0, 0.5964, 0.25], ["B", "8f", 0, 0.2264, 0.6479], ["H", "8f", 0, 0.3597, 0.5883], ["H", "8g", 0.1368, 0.5201, 0.25], ["H", "16h", 0.1389, 0.1684, 0.6016]], "relaxed_in": "r²SCAN+rVV10", "starting_structure": "a guess, made by putting other elements into another crystal's structure, with its cell estimated from like compounds, by learned potentials and a fit to DFT's volumes"}, "values": {"r²SCAN_gap_without_the_coupling_eV": 6.36, "r²SCAN_gap_with_the_coupling_eV": 6.35, "valence_top_at": "near k = (0.5, 0.5, 0.45)", "conduction_bottom_at": "zone-boundary point k = (0, 1, 0)", "valence_spin_splitting_meV": 0, "valence_spin_splitting_coefficient_α_eV_Å": 0, "conduction_spin_splitting_meV": 0, "conduction_spin_splitting_coefficient_α_eV_Å": 0}, "ground_state": {"method": "r²SCAN+rVV10", "program": "dft", "energy_above_hull_meV_per_atom": 33, "magnetic_order": "none"}, "notes_on_the_results": {"notes": ["Without the coupling, neither edge is a threefold level that lies clear of the other bands, so no split-off energy is given.", "The remaining notes are on the crystal's structure and ground state.", "The crystal's strongest bonds, judged by their lengths, formed layers before its relaxation, and now form a three-dimensional network."]}, "run_times": {"this_property": ["r²SCAN single point, 2 runs (24 atoms): 11 s (32 k-points) and 24 s (144 k-points) on 4 vCPUs (Intel Xeon).", "r²SCAN single point with band energies (24 atoms, 32 k-points, bands at 53 k-points): 11 s on 16 vCPUs (Intel Xeon).", "r²SCAN single point with band energies, 2 runs (24 atoms, 32 k-points): 19 s (bands at 27 k-points) and 20 s (bands at 26 k-points) on 4 vCPUs (Intel Xeon).", "r²SCAN+SOC single point with band energies (24 atoms, 32 k-points, with a search for the band edges over many further k-points): 2.9 min on 16 vCPUs (Intel Xeon).", "Together these used 55 vCPU-minutes."]}}